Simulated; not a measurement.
{"series": "Selective deposition: a molecule's loss from a layer of each inhibitor on amorphous InGaZnO₄ with 6.9 OH per nm², by heat", "what_changes": "the inhibitor", "about": "These values are gathered from the members' own records, and the series may have further members that aren't given here. A pair of members is compared in the methods that have both. The methods disagree on it if two put it in opposite orders, each by more than any stated margin, and it's otherwise too close to tell if one is within that margin. Signs are counted likewise. A percentage is null where the mean size is within the margin. Agreement between methods doesn't show that they're right.", "quantities": [{"quantity": "the energy of the fastest reaction's top, from the reactants, in eV", "methods_and_checks": ["Each member is the first loss from one small, full layer, of a molecule from its better-held half (or of the nearest pairs, for a disulfide). A molecule's going back as it came is left out of the losses by heat. Which sorts were searched depends on what lies near those molecules, such as a proton of the face's, so a difference between members may be their packings' doing. A lower path, or another reaction altogether, may exist. Plane-wave PAW DFT on slabs in the DFT code. Learned potentials proposed the structures, r²SCAN+rVV10 converged them, and any other method is a single point on those. Energies have no zero-point terms. The fastest of the searched reactions is taken for each member, by transition-state theory at 250 °C and 10 Pa, so its sort can change along the series. No rate can exceed the gas's collisions with a site. A star marks what is bound to the surface, and an amorphous face is one small patch, whose sites may not be typical. A product can fall back until its by-product leaves, or until a further step uses it up, which is assumed to take a second. An H atom that splits off an arriving molecule on a metal is assumed not to return. This method's transition states missed our check against measurements: r²SCAN+rVV10 put 18 of 19, mostly of small molecules on silicon and metals, lower against the gas than experiments do, and was off by 0.38 eV on average (76% of their mean size, or 3.7 decades in a rate at 250 °C), and rev-vdW-DF2 by 0.30 eV (59%). A second check judged r²SCAN+rVV10's mean errors by pass marks that we fixed beforehand. Its measurements are mostly of small molecules, and its desorptions mostly of weakly bound ones, near 200 K. The 55 free-energy barriers to desorption from metals were 22% off, mostly too high, which passes, but is no better than guessing one value for all (rev-vdW-DF2 was 30% off, mostly too low, and misses). Without Au and Ag r²SCAN+rVV10's error is 32%, which would miss. The 31 on bare oxides and graphite were 18% off, which passes (rev-vdW-DF2 was 29% off, and misses). The 20 prefactors of desorption were 1.5 decades off, mostly too high, which only just passes, but is no better than guessing one value for all. The 16 free-energy barriers to a first reaction on metals were 26% off, mostly too low, which misses (rev-vdW-DF2 was 26% off, mostly too low, and misses). The 14 free-energy barriers to a layer's decomposition on metals were 51% off, mostly too high, which misses, and is no better than guessing one value for all (rev-vdW-DF2 was 50% off, and misses). The worst was four times too high, in a perfect layer that left its fragments no free site, and 3 more layers gave no value. The 10 chances that a precursor reacts at a collision were 4.2 decades off, too high in 8, which misses, and is no better than guessing one value for all (rev-vdW-DF2 was 4.0 decades off, too high in 8, and misses). About half of those references are our estimates from the dose that saturates a face, whereas the calculation is for its best site. The 12 chances that H₂ or CH₄ reacts at a collision with a metal were 1.6 decades off, too high in 12, which passes (rev-vdW-DF2 was 1.0 decades off, too high in 10, and passes). The 43 full layers' densities were 27% off, which misses. On metals the outcome was right for 42 of 43 molecules that react on heating, and 18 of 27 that leave whole, which misses. Another 5 of its slowest cases hadn't ended. No rate was checked for a precursor of Mo, Ru or Hf, on a native oxide, or for any precursor on a layer. These are calculated steps on ideal slabs, and no forecast of whether or where a film grows, even where the methods agree. A rule that we built on such steps called 22 of 50 published cases of selective deposition rightly (44%), where always saying “no selectivity” gets 25."], "members": [{"member": "BuSH [butanethiol]", "note": "C₄H₉S* + H* → BuSH. In r²SCAN+rVV10 its products lie 0.80 eV above that top, which can matter more to its rate. The step C₄H₉S* + H* → BuSH uses up a cell's 2 remaining acidic H, so by itself it can take at most 2 of its 6 molecules, and only thins the layer. The layer is crowded, in that its weakest molecule gains 0.8 eV less than a lone one in r²SCAN+rVV10. Any one molecule's loss can relieve that, so a fast loss may only thin the layer.", "r²SCAN+rVV10": 1.24, "rev-vdW-DF2": 1.13, "optB88-vdW": 1.14, "HSE06-D3(BJ)": 1.42}, {"member": "SiMe₃(NMe₂) [(dimethylamino)trimethylsilane]", "note": "C₃H₉OSi* + H* → C₃H₁₀OSi. Its saddle is very loose, or another motion's. In r²SCAN+rVV10 its products lie 1.30 eV above that top, which can matter more to its rate. The layer is crowded, in that its weakest molecule gains 0.4 eV less than a lone one in r²SCAN+rVV10. Any one molecule's loss can relieve that, so a fast loss may only thin the layer.", "r²SCAN+rVV10": 1.59, "rev-vdW-DF2": 1.31, "optB88-vdW": 1.33, "HSE06-D3(BJ)": 1.55, "ωB97M-V": 1.59}, {"member": "aniline", "note": "C₆H₆N* + H* → aniline. The layer is crowded, in that its weakest molecule gains 0.5 eV less than a lone one in r²SCAN+rVV10. Any one molecule's loss can relieve that, so a fast loss may only thin the layer.", "r²SCAN+rVV10": 1.51, "rev-vdW-DF2": 1.45, "optB88-vdW": 1.52, "HSE06-D3(BJ)": 1.6}], "agreement": {"margin": 0.03, "all methods": {"on_each_member's_sign": {"agree": 3, "disagree": 0}, "on_each_pair's_order": {"agree": 2, "disagree": 1}}, "rev-vdW-DF2 against r²SCAN+rVV10": {"on_each_member's_sign": {"agree": 3, "disagree": 0}, "on_each_pair's_order": {"agree": 2, "disagree": 1}, "mean_difference": -0.15, "mean_absolute_difference_as_percent_of_the_mean_size": 10.4, "mean_absolute_difference_in_changes_between_members_as_percent_of_their_mean_size": 62.9}, "optB88-vdW against r²SCAN+rVV10": {"on_each_member's_sign": {"agree": 3, "disagree": 0}, "on_each_pair's_order": {"agree": 2, "disagree": 1}, "mean_difference": -0.117, "mean_absolute_difference_as_percent_of_the_mean_size": 8.5, "mean_absolute_difference_in_changes_between_members_as_percent_of_their_mean_size": 77.1}, "HSE06-D3(BJ) against r²SCAN+rVV10": {"on_each_member's_sign": {"agree": 3, "disagree": 0}, "on_each_pair's_order": {"agree": 2, "disagree": 1}, "mean_difference": 0.0767, "mean_absolute_difference_as_percent_of_the_mean_size": 7.1, "mean_absolute_difference_in_changes_between_members_as_percent_of_their_mean_size": 62.9}}}, {"quantity": "the fastest reaction's effective free-energy barrier G at 250 °C, in eV, such that its rate for a site is (kT/h) exp(−G/kT)", "methods_and_checks": ["Each member is the first loss from one small, full layer, of a molecule from its better-held half (or of the nearest pairs, for a disulfide). A molecule's going back as it came is left out of the losses by heat. Which sorts were searched depends on what lies near those molecules, such as a proton of the face's, so a difference between members may be their packings' doing. A lower path, or another reaction altogether, may exist. Plane-wave PAW DFT on slabs in the DFT code. Learned potentials proposed the structures, r²SCAN+rVV10 converged them, and any other method is a single point on those. Energies have no zero-point terms. The fastest of the searched reactions is taken for each member, by transition-state theory at 250 °C and 10 Pa, so its sort can change along the series. No rate can exceed the gas's collisions with a site. A star marks what is bound to the surface, and an amorphous face is one small patch, whose sites may not be typical. A product can fall back until its by-product leaves, or until a further step uses it up, which is assumed to take a second. An H atom that splits off an arriving molecule on a metal is assumed not to return. This method's transition states missed our check against measurements: r²SCAN+rVV10 put 18 of 19, mostly of small molecules on silicon and metals, lower against the gas than experiments do, and was off by 0.38 eV on average (76% of their mean size, or 3.7 decades in a rate at 250 °C), and rev-vdW-DF2 by 0.30 eV (59%). A second check judged r²SCAN+rVV10's mean errors by pass marks that we fixed beforehand. Its measurements are mostly of small molecules, and its desorptions mostly of weakly bound ones, near 200 K. The 55 free-energy barriers to desorption from metals were 22% off, mostly too high, which passes, but is no better than guessing one value for all (rev-vdW-DF2 was 30% off, mostly too low, and misses). Without Au and Ag r²SCAN+rVV10's error is 32%, which would miss. The 31 on bare oxides and graphite were 18% off, which passes (rev-vdW-DF2 was 29% off, and misses). The 20 prefactors of desorption were 1.5 decades off, mostly too high, which only just passes, but is no better than guessing one value for all. The 16 free-energy barriers to a first reaction on metals were 26% off, mostly too low, which misses (rev-vdW-DF2 was 26% off, mostly too low, and misses). The 14 free-energy barriers to a layer's decomposition on metals were 51% off, mostly too high, which misses, and is no better than guessing one value for all (rev-vdW-DF2 was 50% off, and misses). The worst was four times too high, in a perfect layer that left its fragments no free site, and 3 more layers gave no value. The 10 chances that a precursor reacts at a collision were 4.2 decades off, too high in 8, which misses, and is no better than guessing one value for all (rev-vdW-DF2 was 4.0 decades off, too high in 8, and misses). About half of those references are our estimates from the dose that saturates a face, whereas the calculation is for its best site. The 12 chances that H₂ or CH₄ reacts at a collision with a metal were 1.6 decades off, too high in 12, which passes (rev-vdW-DF2 was 1.0 decades off, too high in 10, and passes). The 43 full layers' densities were 27% off, which misses. On metals the outcome was right for 42 of 43 molecules that react on heating, and 18 of 27 that leave whole, which misses. Another 5 of its slowest cases hadn't ended. No rate was checked for a precursor of Mo, Ru or Hf, on a native oxide, or for any precursor on a layer. These are calculated steps on ideal slabs, and no forecast of whether or where a film grows, even where the methods agree. A rule that we built on such steps called 22 of 50 published cases of selective deposition rightly (44%), where always saying “no selectivity” gets 25."], "members": [{"member": "BuSH [butanethiol]", "note": "C₄H₉S* + H* → BuSH. In r²SCAN+rVV10 its products lie 0.80 eV above that top, which can matter more to its rate. In r²SCAN+rVV10 that rate is 10^-0.1 s⁻¹. The step C₄H₉S* + H* → BuSH uses up a cell's 2 remaining acidic H, so by itself it can take at most 2 of its 6 molecules, and only thins the layer. The layer is crowded, in that its weakest molecule gains 0.8 eV less than a lone one in r²SCAN+rVV10. Any one molecule's loss can relieve that, so a fast loss may only thin the layer.", "r²SCAN+rVV10": 1.37, "rev-vdW-DF2": 1.14, "optB88-vdW": 1.35, "HSE06-D3(BJ)": 1.54}, {"member": "SiMe₃(NMe₂) [(dimethylamino)trimethylsilane]", "note": "C₃H₉OSi* + H* → C₃H₁₀OSi. Its saddle is very loose, or another motion's. In r²SCAN+rVV10 its products lie 1.30 eV above that top, which can matter more to its rate. In r²SCAN+rVV10 that rate is 10^-8.1 s⁻¹. The layer is crowded, in that its weakest molecule gains 0.4 eV less than a lone one in r²SCAN+rVV10. Any one molecule's loss can relieve that, so a fast loss may only thin the layer.", "r²SCAN+rVV10": 2.19, "rev-vdW-DF2": 1.73, "optB88-vdW": 2.02, "HSE06-D3(BJ)": 2.18, "ωB97M-V": 2.29}, {"member": "aniline", "note": "C₆H₆N* + H* → aniline. In r²SCAN+rVV10 that rate is 10^-0.2 s⁻¹. The layer is crowded, in that its weakest molecule gains 0.5 eV less than a lone one in r²SCAN+rVV10. Any one molecule's loss can relieve that, so a fast loss may only thin the layer.", "r²SCAN+rVV10": 1.37, "rev-vdW-DF2": 1.32, "optB88-vdW": 1.38, "HSE06-D3(BJ)": 1.46}], "agreement": {"margin": 0.05, "all methods": {"on_each_member's_sign": {"agree": 3, "disagree": 0}, "on_each_pair's_order": {"agree": 2, "disagree": 1}}, "rev-vdW-DF2 against r²SCAN+rVV10": {"on_each_member's_sign": {"agree": 3, "disagree": 0}, "on_each_pair's_order": {"agree": 2, "disagree": 0, "too_close_to_tell": 1}, "mean_difference": -0.247, "mean_absolute_difference_as_percent_of_the_mean_size": 15.0, "mean_absolute_difference_in_changes_between_members_as_percent_of_their_mean_size": 50.0}, "optB88-vdW against r²SCAN+rVV10": {"on_each_member's_sign": {"agree": 3, "disagree": 0}, "on_each_pair's_order": {"agree": 2, "disagree": 0, "too_close_to_tell": 1}, "mean_difference": -0.06, "mean_absolute_difference_as_percent_of_the_mean_size": 4.1, "mean_absolute_difference_in_changes_between_members_as_percent_of_their_mean_size": 22.0}, "HSE06-D3(BJ) against r²SCAN+rVV10": {"on_each_member's_sign": {"agree": 3, "disagree": 0}, "on_each_pair's_order": {"agree": 2, "disagree": 0, "too_close_to_tell": 1}, "mean_difference": 0.0833, "mean_absolute_difference_as_percent_of_the_mean_size": 5.5, "mean_absolute_difference_in_changes_between_members_as_percent_of_their_mean_size": 22.0}}}]}